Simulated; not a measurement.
{"formula": "SrCuN", "space_group": "P4_2/mmc", "property": "band gap", "method": {"name": "HSE06, without phonons or spin–orbit coupling, but for the values that name the coupling", "program": "dft", "known_error": "In our tests on 80 compounds of Cu or Ag, HSE06 missed the measured gap by 0.35 eV on average, and was usually too narrow."}, "notes": ["The change that spin–orbit coupling makes to the gap is from HSE06 made self-consistent with it."], "caution": "The crystal's structure or ground state is in some doubt; see the notes after the results.", "values": {"band_gap_eV": 0.62, "gap_type": "direct", "valence_top_at": "M", "conduction_bottom_at": "M", "least_direct_gap_eV": 0.62, "band_gap_with_spin_orbit_eV": 0.62, "least_direct_gap_with_spin_orbit_eV": 0.62}, "structure": {"cell": {"a": 3.732, "c": 7.459}, "sites": [["Sr", "2e", 0, 0, 0.25], ["Cu", "2b", 0.5, 0.5, 0], ["N", "2c", 0, 0.5, 0]], "relaxed_in": "r²SCAN", "starting_structure": "a calculated one from the Alexandria database"}, "ground_state": {"method": "r²SCAN", "program": "dft", "energy_above_hull_meV_per_atom": 28, "band_gap_eV": 0.0, "magnetic_order": "none"}, "notes_on_the_results": {"notes": ["The structure was relaxed as a metal's, since r²SCAN leaves it no gap.", "The remaining notes are on the crystal's structure and ground state.", "The crystal lies 28 meV per atom above another structure of this formula, a measured one (COD 1005038) in space group Pnma.", "The ground state's bands, in r²SCAN, touch or overlap only slightly, and that functional can close a real gap."]}, "run_times": {"this_property": ["HSE06 single point with band energies, 2 runs (6 atoms, 144 k-points): 17 s (bands at 2 k-points) and 20 s (bands at 3 k-points) on 16 vCPUs (Intel Xeon).", "HSE06 single point (6 atoms, 144 k-points): 12 s on 16 vCPUs (Intel Xeon).", "r²SCAN+SOC single point with band energies (6 atoms, 128 k-points, with a search for the band edges over many further k-points): 13 s on 16 vCPUs (Intel Xeon).", "HSE06+SOC single point with band energies, 2 runs (6 atoms, 144 k-points): 56 s (bands at 2 k-points) and 92 s (bands at 3 k-points) on 16 vCPUs (Intel Xeon).", "Together these used 56 vCPU-minutes."]}}